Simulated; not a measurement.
{"formula": "HfIr2Pd", "space_group": "P4/mmm", "property": "optical response and colour of a metal", "method": {"name": "r²SCAN", "program": "dft", "known_error": "In our tests on 21 metals, its reflectance near 633 nm missed the measured one by 4 percentage points in the median, but by 19 to 28 in copper, TiN and AuAl₂, and in an earlier test by 38 in VN."}, "notes": ["The spectrum is that of independent particles, without local fields or spin–orbit coupling. The free electrons' damping isn't calculated, but taken as 0.1 eV. The transitions between bands are smeared by 0.1 eV, and their lifetimes, which would smooth peaks and dips, are left out.", "A reflectance is a flat surface's at normal incidence, and the colour is that of its mirror reflection in daylight. They and ε are means over polarisations. The film is free-standing and has that mean ε, and the sunlight is AM1.5G. The sphere is far smaller than the wavelength, and a value for a range is a mean over photon energy. The dip is the lowest clear local minimum from 390 to 750 nm, and its place is only rough.", "The lowest plasmon is taken as the first energy at which ε₁ rises through zero with an ε₂ under 2, or under 5 if that zero is sharp. The strongest peak of energy loss can lie far higher. Over 8 eV ε₁ often grazes zero, so the plasmon can be many eV wide, and another zero could have counted. Its energy hasn't been tested against measurement."], "values": {"unscreened_plasma_energy_of_free_electrons_eV": 5.5, "least_unscreened_plasma_energy_over_polarisations_eV": 4.88, "polarisation_of_plasmon_and_onset": "across c", "lowest_plasmon_eV": 10.47, "interband_onset_eV": null, "reflectance_percent": {"450 nm": 53, "550 nm": 46, "633 nm": 50, "650 nm": 51}, "permittivity_at_633_nm": {"ε1": 3.4, "ε2": 18}, "dip_in_reflectance": {"wavelength_nm": 540, "reflectance_percent": 46}, "interband_ε2": {"0.5 eV": 28, "0.75 eV": 45, "1 eV": 39, "1.25 eV": 24, "1.5 eV": 25, "2 eV": 17, "3 eV": 32, "5 eV": 13}, "colour_CIELAB": {"L*": 74, "a*": 4, "b*": -6, "C*": 8}, "sunlight_absorbed_by_an_opaque_piece_percent": 42, "daylight_through_a_10_nm_film_percent": 24, "width_of_hyperbolic_range_eV": 0.0, "absorption_of_a_small_sphere_in_water_um2_per_um3": {"400 to 700 nm": 8.9, "700 to 1350 nm": 4.8}, "mean_interband_ε2_from_800_to_2500_nm": 33}, "structure": {"cell": {"a": 3.979, "c": 3.898}, "sites": [["Hf", "1a", 0, 0, 0], ["Ir", "2e", 0, 0.5, 0.5], ["Pd", "1c", 0.5, 0.5, 0]], "relaxed_in": "r²SCAN", "starting_structure": "a calculated one from the Alexandria database"}, "ground_state": {"method": "r²SCAN", "program": "dft", "energy_above_hull_meV_per_atom": 85, "magnetic_order": "none"}, "notes_on_the_results": {"notes": ["The free electrons' plasma energy is 5.50 eV (5.8 across c and 4.9 along c). The plasmon is given for light polarised across c, where the crystal conducts best. That polarisation's ε₁ first rises through zero at 1.82 eV, but with an ε₂ of 19 that is too damped to count as a plasmon. The lowest zero that is sharp, or has little loss, is the plasmon at 10.47 eV.", "Up to 8 eV, the mean ε₂ of the transitions between bands has local peaks of 45 at 0.8 eV and 34 at 2.9 eV. For light polarised across c, the ε₂ of the transitions between bands is already over 1 at 0.3 eV, the lowest energy that is looked at, so no onset is given. A clear window, in which it stays under 1 just above the plasmon, is looked for only where the plasmon lies under 5 eV.", "Between 0.5 and 5 eV, a small sphere of it in water absorbs with its most prominent peak at 1.99 eV, where its cross-section for each volume is 10 μm² per μm³ and ε is 3.1 + 17i for the polarisation that absorbs most. By 5 eV that cross-section has risen further, to 39. The sphere's plasmon needs ε₁ near −3.5 and a small ε₂.", "From 0.92 eV to 1.81 eV, ε₁ is negative for one polarisation and positive for another, and that is the widest of several such stretches. But to count as hyperbolic it has to be larger in size than ε₂ in both, and no such range is 0.05 eV wide. Within that stretch it comes nearest at 1.26 eV, where ε is −11 + 27i across c and 9.3 + 22i along c."]}, "run_times": {"this_property": ["r²SCAN single point with independent-particle optics (4 atoms, 972 k-points, 80 bands, k·p interpolation between the k-points): 62 s on 4 vCPUs (AMD EPYC)."]}}